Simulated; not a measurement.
{"formula": "Na3SbO4", "space_group": "P2/c", "property": "Seebeck coefficient against doping and temperature", "of": {"carriers": "electrons"}, "method": {"name": "Boltzmann equation at a constant relaxation time, on r²SCAN's bands with spin–orbit coupling", "program": "The DFT code and BoltzTraP2 26.3.1", "known_error": "In our only tests with gaps over 1 eV in r²SCAN, on three oxides and TiCoSb, whose gaps reach 2.2 eV, it fell short of all 14 measured coefficients, typically by a third."}, "notes": ["BoltzTraP2 interpolated the bands from 210 k-points that symmetry leaves distinct, and misses further points near the edges by about 1 meV.", "Each mass is that of one parabolic band with as many electrons and the same conductivity or Seebeck coefficient.", "The values without an axis are for grains of all orientations side by side. In so low a symmetry the axes are the conductivity's principal ones, which are found anew at each doping and temperature.", "While one sign of carrier conducts, the coefficient depends on how the relaxation time changes with energy, and not on its length. The second set of values has scattering in proportion to the density of states, which in doped crystals missed measurements by more, nearly always falling short, and sometimes had the wrong sign.", "The highest power factor is sought among the dopings of 10¹⁷ to 10²¹ per cm³ that give the coefficient the carriers' own sign, and leave the Fermi level within 0.5 eV of the gap.", "Doping only moves the Fermi level in the static crystal's bands, which is crude at 10²¹ per cm³. Phonon drag and polarons are left out, and whether the crystal can be so doped or so heated isn't calculated.", "The remaining notes are on the crystal's structure and ground state.", "The gap in r²SCAN is typically 20 to 30% too narrow, by our tests."], "caution": "Some of these results are doubtful; see the notes after them.", "structure": {"cell": {"a": 5.772, "b": 6.566, "c": 5.427, "beta": 109.46}, "sites": [["Na", "2e", 0, 0.1018, 0.25], ["Na", "2e", 0, 0.6249, 0.25], ["Na", "2f", 0.5, 0.8851, 0.25], ["Sb", "2f", 0.5, 0.3684, 0.25], ["O", "4g", 0.2723, 0.1667, 0.0409], ["O", "4g", 0.3036, 0.4032, 0.5009]], "relaxed_in": "r²SCAN", "starting_structure": "a measured one from the Crystallography Open Database"}, "values": {"net_doping_per_cm3": [1e+18, 1e+19, 1e+20, 1e+21], "seebeck_coefficient_microvolt_per_K": {"300 K": [-378, -190, -57, null], "600 K": [-468, -274, -107, null], "900 K": [-522, -326, -147, null]}, "seebeck_coefficient_with_scattering_by_density_of_states_microvolt_per_K": {"300 K": [-327, -147, -34, null], "600 K": [-417, -225, -70, null], "900 K": [-469, -274, -101, null]}, "seebeck_coefficient_by_axis_microvolt_per_K": {"best conducting": {"300 K": [-378, -190, -58, null], "600 K": [-469, -274, -108, null], "900 K": [-524, -327, -148, null]}, "second": {"300 K": [-378, -190, -57, null], "600 K": [-468, -274, -107, null], "900 K": [-522, -326, -146, null]}, "third": {"300 K": [-377, -189, -57, null], "600 K": [-468, -273, -107, null], "900 K": [-522, -326, -146, null]}}, "conductivity_over_relaxation_time_1e18_per_ohm_m_s": {"300 K": [0.068, 0.67, 6.2, null], "600 K": [0.065, 0.65, 6.1, null], "900 K": [0.062, 0.62, 5.9, null]}, "conductivity_over_relaxation_time_by_axis_1e18_per_ohm_m_s": {"best conducting": {"300 K": [0.076, 0.75, 7.0, null], "600 K": [0.073, 0.73, 6.9, null], "900 K": [0.07, 0.7, 6.7, null]}, "second": {"300 K": [0.067, 0.67, 6.2, null], "600 K": [0.064, 0.64, 6.0, null], "900 K": [0.062, 0.61, 5.8, null]}, "third": {"300 K": [0.06, 0.6, 5.5, null], "600 K": [0.058, 0.57, 5.4, null], "900 K": [0.055, 0.55, 5.2, null]}}, "fermi_level_above_the_conduction_band_bottom_eV": {"300 K": [-0.05, 0.02, 0.18, null], "600 K": [-0.15, -0.02, 0.17, null], "900 K": [-0.28, -0.09, 0.15, null]}, "conductivity_mass_in_electron_masses": {"300 K": [0.41, 0.42, 0.45, null], "600 K": [0.43, 0.44, 0.46, null], "900 K": [0.45, 0.45, 0.48, null]}, "seebeck_mass_in_electron_masses": {"300 K": [0.41, 0.41, 0.42, null], "600 K": [0.41, 0.41, 0.42, null], "900 K": [0.42, 0.42, 0.43, null]}, "highest_power_factor_over_relaxation_time_1e10_W_per_m_K2_s": {"300 K": 2.6, "600 K": 7.2, "900 K": 13}, "doping_at_that_power_factor_per_cm3": {"300 K": 2e+19, "600 K": 6e+19, "900 K": 1e+20}, "seebeck_coefficient_at_that_power_factor_microvolt_per_K": {"300 K": -130, "600 K": -135, "900 K": -137}, "gap_of_these_bands_eV": 3.08}, "ground_state": {"method": "r²SCAN", "program": "dft", "energy_above_hull_meV_per_atom": 0, "magnetic_order": "none"}, "notes_on_the_results": {"notes": ["The bands have a gap of 3.08 eV, against a gap of 3.07 eV without spin–orbit coupling.", "Within 0.3 eV of their bottom, the conduction bands have minima at Γ (one valley).", "A null Seebeck coefficient at one doping is where the Fermi level would lie over 0.5 eV beyond the gap, which wasn't calculated."]}, "run_times": {"this_property": ["r²SCAN+SOC single point with band energies, 3 runs (16 atoms, 48 k-points): from 13 s (bands at 46 k-points) to 23 s (bands at 133 k-points) on 16 vCPUs (AMD EPYC), summing to 52 s.", "BoltzTraP2, band interpolation and Boltzmann transport (16 atoms, 13 bands, 210 irreducible k-points): 7 s on 4 vCPUs (Intel Xeon).", "BoltzTraP2, band interpolation and search for valleys (16 atoms, 13 bands, 210 irreducible k-points): 3 s on 4 vCPUs (Intel Xeon).", "Together these used 15 vCPU-minutes."]}}